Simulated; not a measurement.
{"material": "C2/m NbAs₂(10-1) on I4/mmm La₂BiO₂(103)", "family": "joints between two conductors", "design": {"substrate": "La2BiO2", "film": "NbAs2", "fit": 1}, "method": "One abrupt interface between two stoichiometric slabs in vacuum, at 0 K, with the film strained to the substrate. Indices are on the axes of each space group's standard setting. Each crystal was relaxed beforehand in r²SCAN+rVV10 in VASP. The learned potential PET-MAD ranked its faces and endings, and with D3 chose the arrangement, and but for magnetic metals and some other magnets set the film's thinning and inner displacements and each slab's far face, which DFT holds as they are. r²SCAN+rVV10 in our DFT code (PAW, 480 eV, dipole correction) relaxed up to 6 Å on each side of the interface, and the same atoms of each slab alone, for up to three pairs of endings. The values are those of the pair with the highest work of separation less the cost of its two cuts, which is the potential's less what the bare slabs gain in DFT.", "check_against_measurements": {"summary": "The works were compared with published values for 30 pairs. The 6 pairs of solid elements, whose values rest on estimated surface energies, were 0.27 J/m² off (root mean square), but the 24 of a metal on a carbide, nitride or boride, mostly measured as liquid drops and then raised by 28% (the median by which the solid metals' calculated surface energies exceed their liquids' measured surface tensions), were 1.3 J/m² too high on average, and their differences hardly beat predicting none (1.15 against 1.26 J/m²). The work functions of 41 faces, nearly all of elements, were 0.31 eV off, and 0.11 eV too low on average. Works between other compounds, and the distance, are unchecked. About a fifth of the library was added after this comparison: most of its magnets, ordered alloys and semimetals, every crystal of over 24 atoms, and those with Pr, Nd or a noble gas.", "properties": {"work of separation": {"bar": "missed, with an error in a change of 1.18 J/m², against a bar of 0.45 and 1.44 for predicting no change", "least_change_taken_as_resolved": "1.45 J/m²"}, "contact potential": {"bar": "missed, with an error in a change of 0.41 eV, against a bar of 0.30 and 0.82 for predicting no change", "least_change_taken_as_resolved": "0.45 eV"}}}, "warnings": ["Nothing tests how far the two crystals would react in time, or whether this interface could be grown. Other faces, endings or oxygen contents can give very different values."], "caution": "Some of these results are doubtful; see the notes after them.", "substrate": {"formula": "La2BiO2", "space_group": "I4/mmm", "lattice_lengths_A": [4.058, 4.058, 14.129], "face": "(103)", "cells_in_the_ending": 1, "outer_planes_before_relaxing": "O, La₂Bi at 0.8 Å, O at 1.5 Å", "on_the_relaxed_bare_face": "each element's outermost atom lies at a depth of 0.0 Å for O, 0.5 Å for Bi and 0.7 Å for La", "bare_work_function_eV": 3.55}, "film": {"formula": "NbAs2", "space_group": "C2/m", "lattice_lengths_A": [9.362, 3.405, 7.82], "face": "(10-1)", "cells_in_the_ending": 1, "outer_planes_before_relaxing": "As, As at 0.6 Å, Nb at 1.2 Å, Nb at 1.7 Å", "on_the_relaxed_bare_face": "each element's outermost atom lies at a depth of 0.0 Å for As and 1.1 Å for Nb", "note": "The lattice lengths are the unstrained crystal's, and the bare levels the strained film's.", "bare_work_function_eV": 5.07}, "fit": "5 cells of NbAs₂(10-1) on 4 of La₂BiO₂(103), with [111] along [3-1-1], in 151.4 Å² and 200 atoms; the film is strained by +1.7% and −0.2% in the plane and −0.4% along its normal", "values": {"work_of_separation_J_per_m2": 0.84, "shortest_distance_across_A": 1.92, "contact_potential_eV": 1.51}, "standard_errors": {}, "definitions": {"work_of_separation_J_per_m2": "The energy to part the interface into two relaxed slabs, with the film still strained.", "shortest_distance_across_A": "The shortest distance between an atom of the substrate and one of the film.", "contact_potential_eV": "The film's work function less the substrate's, on the bare faces that join."}, "search": ["the learned potential PET-MAD, with D3's dispersion, relaxed 32 placings, and has a work of separation of 1.16 J/m² for this one", "La₂BiO₂ ends, before relaxing and in one cell of its face, in O, La₂Bi at 0.8 Å, O at 1.5 Å", "NbAs₂ ends, before relaxing and in one cell of its face, in As, As at 0.6 Å, Nb at 1.2 Å, Nb at 1.7 Å"], "other_endings": [], "bonding": "shortest distance across 1.92 Å (As–O, the film's atom first); contacts within 1.17 times their covalent radii and 0.7 Å of both atoms' shortest: As–O 0.7 per nm² at 1.92 Å, As–Bi 2.6 per nm² at 2.91–3.12 Å, As–La 7.9 per nm² at 3.08–3.73 Å, Nb–Bi 1.3 per nm² at 3.20–3.42 Å, Nb–La 2.0 per nm² at 3.58–4.23 Å", "structure": {"cell_A": [[2.029, 9.325, 0.0], [-16.231, 0.0, 0.0], [0.0, 0.0, 40.32]], "symbols": "O La Bi La O O La Bi La O O La Bi La O O La Bi La O O La Bi La O O La Bi La O O La Bi La O O La Bi La O O La Bi La O O La Bi La O O La Bi La O O La Bi La O O La Bi La O O La Bi La O O La Bi La O O La Bi La O As As Nb Nb As As As As Nb Nb As As As As Nb Nb As As As As Nb Nb As As As As Nb Nb As As As As Nb Nb As As As As Nb Nb As As As As Nb Nb As As As As Nb Nb As As As As Nb Nb As As As As Nb Nb As As As As Nb Nb As As As As Nb Nb As As As As Nb Nb As As As As Nb Nb As As As As Nb Nb As As As As Nb Nb As As As As Nb Nb As As As As Nb Nb As As As As Nb Nb As As", "substrate_atoms": 80, "positions_from_the_learned_potential_A": [[-12.18, 3.77, 7.24], [-12.18, 1.61, 8.12], [-12.18, 7.67, 8.32], [-10.15, 4.71, 7.9], [-10.15, 2.52, 8.78], [-12.18, 1.39, 10.39], [-10.15, 8.44, 11.16], [-12.18, 5.49, 10.88], [-10.15, 2.3, 11.22], [-14.2, 0.08, 11.93], [-10.12, 8.05, 13.47], [-10.08, 5.75, 14.11], [-12.26, 2.83, 13.95], [-12.16, 8.92, 14.27], [-12.15, 6.63, 14.84], [-10.01, 5.2, 16.34], [-10.2, 2.98, 17.17], [-10.44, 9.14, 17.58], [-12.11, 6.07, 17.13], [-12.17, 3.81, 17.48], [-8.12, 3.77, 7.24], [-8.12, 1.61, 8.12], [-8.12, 7.67, 8.32], [-6.09, 4.71, 7.9], [-6.09, 2.52, 8.78], [-8.12, 1.39, 10.39], [-6.09, 8.44, 11.16], [-8.12, 5.49, 10.88], [-6.09, 2.3, 11.22], [-10.15, 0.08, 11.93], [-6.11, 8.08, 13.5], [-6.1, 5.83, 14.25], [-7.94, 2.76, 14.07], [-8.15, 9.02, 14.28], [-8.11, 6.8, 15.05], [-6.14, 5.41, 16.55], [-5.99, 3.05, 17.07], [-5.87, 9.31, 17.67], [-8.18, 6.24, 17.34], [-8.05, 3.86, 17.83], [-4.06, 3.77, 7.24], [-4.06, 1.61, 8.12], [-4.07, 7.67, 8.32], [-2.03, 4.71, 7.9], [-2.03, 2.52, 8.78], [-4.06, 1.39, 10.39], [-2.03, 8.44, 11.16], [-4.06, 5.49, 10.88], [-2.03, 2.3, 11.22], [-6.09, 0.08, 11.93], [-2.03, 8.05, 13.48], [-2.06, 5.78, 14.24], [-3.79, 2.73, 14.17], [-4.06, 8.97, 14.26], [-4.08, 6.73, 15.01], [-2.05, 5.31, 16.51], [-2.1, 3.05, 17.41], [-2.24, 9.15, 17.33], [-4.05, 6.19, 17.41], [-4.11, 3.96, 17.84], [-0.0, 3.77, 7.24], [-0.01, 1.61, 8.12], [-0.01, 7.67, 8.32], [-14.21, 4.71, 7.9], [-14.21, 2.52, 8.78], [-0.0, 1.39, 10.39], [-14.21, 8.44, 11.16], [-0.01, 5.49, 10.88], [-14.21, 2.3, 11.22], [-2.03, 0.08, 11.93], [-14.21, 8.02, 13.48], [-14.25, 5.73, 14.17], [-0.3, 2.68, 14.2], [0.01, 8.94, 14.28], [-0.02, 6.7, 15.01], [-14.25, 5.32, 16.46], [-14.23, 3.03, 17.3], [-13.65, 9.25, 17.68], [-0.02, 6.12, 17.34], [-0.08, 3.84, 17.68], [-12.31, 5.73, 33.08], [-1.78, 3.21, 32.59], [-1.4, 0.69, 31.94], [-14.41, 5.62, 31.44], [-14.12, 2.95, 31.1], [-3.53, 0.53, 30.25], [-0.72, 1.73, 29.59], [-14.89, 4.89, 28.94], [-1.18, 4.14, 28.46], [-14.21, 9.04, 27.88], [-13.89, 6.44, 27.35], [-0.46, 2.13, 26.71], [-13.9, 3.29, 25.99], [-3.31, 0.85, 25.34], [-14.35, 5.7, 24.82], [0.2, 3.15, 24.24], [-15.7, 0.54, 23.74], [-0.26, 5.54, 23.11], [-13.65, 6.79, 22.47], [-0.25, 2.46, 21.59], [-2.8, 1.62, 21.26], [-12.89, 4.73, 20.8], [0.9, 4.18, 20.26], [-0.01, 9.05, 19.51], [1.08, 7.59, 33.08], [-4.62, 5.07, 32.59], [-4.24, 2.56, 31.94], [-1.02, 7.48, 31.44], [-0.73, 4.82, 31.1], [-6.37, 2.39, 30.25], [-3.56, 3.59, 29.59], [-1.5, 6.75, 28.94], [-4.02, 6.0, 28.46], [-2.84, 1.58, 27.88], [-0.5, 8.3, 27.35], [-3.3, 4.0, 26.71], [-0.51, 5.15, 25.99], [-6.15, 2.71, 25.34], [-0.96, 7.56, 24.82], [-2.63, 5.02, 24.22], [-2.31, 2.4, 23.75], [-3.08, 7.42, 23.05], [-0.31, 8.63, 22.43], [-3.07, 4.3, 21.57], [-5.63, 3.52, 21.27], [0.42, 6.65, 20.82], [-1.98, 5.89, 19.97], [-4.83, 1.51, 19.59], [-3.79, 0.13, 33.08], [-7.46, 6.94, 32.59], [-7.08, 4.42, 31.94], [-5.89, 0.02, 31.44], [-3.57, 6.68, 31.1], [-9.21, 4.26, 30.25], [-6.4, 5.46, 29.59], [-4.34, 8.62, 28.94], [-6.86, 7.87, 28.46], [-5.68, 3.45, 27.88], [-5.37, 0.84, 27.35], [-6.14, 5.86, 26.71], [-3.35, 7.02, 25.99], [-8.99, 4.58, 25.34], [-5.83, 0.1, 24.82], [-5.46, 6.89, 24.23], [-5.14, 4.27, 23.75], [-5.93, 9.29, 23.05], [-5.18, 1.1, 22.39], [-5.94, 6.15, 21.64], [-8.49, 5.4, 21.34], [-2.41, 8.43, 20.62], [-4.91, 7.76, 20.02], [-7.81, 3.46, 19.71], [-6.63, 2.0, 33.08], [-10.3, 8.8, 32.59], [-9.92, 6.29, 31.94], [-8.73, 1.89, 31.44], [-6.41, 8.55, 31.1], [-12.06, 6.12, 30.25], [-9.24, 7.32, 29.59], [-9.21, 1.16, 28.94], [-11.73, 0.41, 28.46], [-8.53, 5.31, 27.88], [-8.21, 2.71, 27.35], [-8.98, 7.73, 26.71], [-6.19, 8.88, 25.99], [-11.83, 6.44, 25.34], [-8.67, 1.97, 24.82], [-8.3, 8.75, 24.23], [-7.98, 6.15, 23.79], [-10.81, 1.8, 23.1], [-7.96, 2.99, 22.45], [-8.78, 8.05, 21.57], [-11.31, 7.27, 21.24], [-7.29, 0.99, 20.62], [-9.84, 0.39, 19.97], [-10.45, 5.33, 19.61], [-9.47, 3.86, 33.08], [-15.17, 1.34, 32.59], [-12.76, 8.15, 31.94], [-11.57, 3.75, 31.44], [-11.28, 1.09, 31.1], [1.34, 7.99, 30.25], [-12.08, 9.19, 29.59], [-12.05, 3.02, 28.94], [-14.57, 2.27, 28.46], [-11.37, 7.18, 27.88], [-11.05, 4.57, 27.35], [-13.85, 0.27, 26.71], [-11.06, 1.42, 25.99], [1.56, 8.31, 25.34], [-11.51, 3.83, 24.82], [-13.18, 1.28, 24.24], [-10.82, 8.0, 23.74], [-13.64, 3.67, 23.1], [-10.82, 4.91, 22.5], [-13.61, 0.6, 21.59], [-14.13, 9.16, 21.23], [-10.14, 2.89, 20.82], [-12.54, 2.18, 20.05], [-13.5, 7.16, 19.64]], "relaxed_positions_A": [[-12.18, 3.77, 7.24], [-12.18, 1.61, 8.12], [-12.18, 7.67, 8.32], [-10.15, 4.71, 7.9], [-10.15, 2.52, 8.78], [-12.18, 1.39, 10.39], [-10.15, 8.44, 11.16], [-12.18, 5.49, 10.88], [-10.15, 2.3, 11.22], [-14.2, 0.08, 11.93], [-10.12, 8.03, 13.46], [-10.09, 5.73, 14.1], [-12.24, 2.8, 14.03], [-12.16, 8.91, 14.26], [-12.16, 6.6, 14.84], [-10.03, 5.18, 16.34], [-10.21, 2.95, 17.2], [-10.46, 9.18, 17.53], [-12.11, 6.07, 17.15], [-12.17, 3.82, 17.56], [-8.12, 3.77, 7.24], [-8.12, 1.61, 8.12], [-8.12, 7.67, 8.32], [-6.09, 4.71, 7.9], [-6.09, 2.52, 8.78], [-8.12, 1.39, 10.39], [-6.09, 8.44, 11.16], [-8.12, 5.49, 10.88], [-6.09, 2.3, 11.22], [-10.15, 0.08, 11.93], [-6.11, 8.07, 13.51], [-6.09, 5.82, 14.24], [-8.04, 2.74, 14.12], [-8.15, 9.0, 14.27], [-8.11, 6.76, 15.03], [-6.15, 5.39, 16.56], [-5.99, 3.04, 17.03], [-5.78, 9.38, 17.62], [-8.2, 6.22, 17.34], [-8.05, 3.83, 17.88], [-4.06, 3.77, 7.24], [-4.06, 1.61, 8.12], [-4.07, 7.67, 8.32], [-2.03, 4.71, 7.9], [-2.03, 2.52, 8.78], [-4.06, 1.39, 10.39], [-2.03, 8.44, 11.16], [-4.06, 5.49, 10.88], [-2.03, 2.3, 11.22], [-6.09, 0.08, 11.93], [-2.04, 8.05, 13.49], [-2.06, 5.77, 14.23], [-3.96, 2.76, 14.11], [-4.06, 8.97, 14.26], [-4.08, 6.71, 15.02], [-2.06, 5.27, 16.48], [-2.1, 3.0, 17.36], [-2.29, 9.15, 17.35], [-4.04, 6.17, 17.43], [-4.11, 3.92, 17.83], [-0.0, 3.77, 7.24], [-0.01, 1.61, 8.12], [-0.01, 7.67, 8.32], [-14.21, 4.71, 7.9], [-14.21, 2.52, 8.78], [-0.0, 1.39, 10.39], [-14.21, 8.44, 11.16], [-0.01, 5.49, 10.88], [-14.21, 2.3, 11.22], [-2.03, 0.08, 11.93], [-14.22, 8.03, 13.48], [-14.25, 5.73, 14.19], [-0.08, 2.7, 14.19], [0.0, 8.95, 14.27], [-0.03, 6.71, 15.01], [-14.26, 5.28, 16.48], [-14.23, 3.0, 17.35], [-13.7, 9.27, 17.54], [-0.04, 6.08, 17.35], [-0.11, 3.8, 17.76], [-12.32, 5.72, 33.15], [-1.79, 3.2, 32.66], [-1.41, 0.69, 32.01], [-14.42, 5.61, 31.5], [-14.13, 2.95, 31.16], [-3.54, 0.52, 30.31], [-0.73, 1.72, 29.66], [-14.9, 4.88, 29.01], [-1.19, 4.13, 28.53], [-14.22, 9.04, 27.94], [-13.9, 6.43, 27.42], [-0.47, 2.12, 26.77], [-13.91, 3.28, 26.05], [-3.32, 0.84, 25.41], [-14.36, 5.69, 24.88], [0.2, 3.15, 24.29], [-15.7, 0.55, 23.81], [-0.23, 5.59, 23.18], [-13.62, 6.81, 22.53], [-0.28, 2.5, 21.64], [-2.78, 1.65, 21.31], [-12.88, 4.81, 20.83], [0.94, 4.23, 20.35], [0.0, 9.06, 19.54], [1.07, 7.59, 33.15], [-4.63, 5.06, 32.66], [-4.25, 2.55, 32.01], [-1.03, 7.48, 31.5], [-0.74, 4.81, 31.16], [-6.38, 2.39, 30.31], [-3.57, 3.59, 29.66], [-1.51, 6.74, 29.01], [-4.03, 5.99, 28.53], [-2.85, 1.58, 27.94], [-0.51, 8.29, 27.42], [-3.31, 3.99, 26.77], [-0.52, 5.15, 26.05], [-6.16, 2.7, 25.41], [-0.97, 7.56, 24.88], [-2.63, 5.02, 24.28], [-2.31, 2.42, 23.81], [-3.08, 7.44, 23.14], [-0.3, 8.64, 22.48], [-3.06, 4.32, 21.64], [-5.61, 3.52, 21.35], [0.46, 6.68, 20.84], [-1.95, 5.93, 20.04], [-4.84, 1.53, 19.65], [-3.8, 0.13, 33.15], [-7.47, 6.93, 32.66], [-7.09, 4.42, 32.01], [-5.9, 0.02, 31.5], [-3.58, 6.68, 31.16], [-9.22, 4.25, 30.31], [-6.41, 5.45, 29.66], [-4.35, 8.61, 29.01], [-6.87, 7.86, 28.53], [-5.69, 3.44, 27.94], [-5.38, 0.83, 27.42], [-6.15, 5.85, 26.77], [-3.36, 7.01, 26.05], [-9.0, 4.57, 25.41], [-5.84, 0.1, 24.88], [-5.47, 6.89, 24.3], [-5.14, 4.28, 23.8], [-5.91, 9.32, 23.13], [-5.2, 1.1, 22.44], [-5.92, 6.16, 21.69], [-8.48, 5.41, 21.39], [-2.4, 8.46, 20.69], [-4.89, 7.78, 20.06], [-7.83, 3.48, 19.75], [-6.64, 1.99, 33.15], [-10.31, 8.79, 32.66], [-9.93, 6.28, 32.01], [-8.74, 1.88, 31.5], [-6.42, 8.54, 31.16], [-12.06, 6.12, 30.31], [-9.25, 7.32, 29.66], [-9.22, 1.15, 29.01], [-11.74, 0.4, 28.53], [-8.53, 5.31, 27.94], [-8.22, 2.7, 27.42], [-8.99, 7.72, 26.77], [-6.2, 8.88, 26.05], [-11.84, 6.43, 25.41], [-8.68, 1.96, 24.88], [-8.3, 8.75, 24.29], [-7.97, 6.15, 23.85], [-10.8, 1.83, 23.18], [-7.95, 2.98, 22.49], [-8.73, 8.07, 21.62], [-11.27, 7.31, 21.31], [-7.28, 1.01, 20.62], [-9.83, 0.45, 19.95], [-10.43, 5.34, 19.65], [-9.48, 3.86, 33.15], [-15.18, 1.33, 32.66], [-12.77, 8.15, 32.01], [-11.58, 3.75, 31.5], [-11.29, 1.08, 31.16], [1.33, 7.98, 30.31], [-12.09, 9.18, 29.66], [-12.06, 3.01, 29.01], [-14.58, 2.26, 28.53], [-11.38, 7.17, 27.94], [-11.06, 4.56, 27.42], [-13.86, 0.26, 26.77], [-11.07, 1.42, 26.05], [1.55, 8.3, 25.41], [-11.52, 3.83, 24.88], [-13.2, 1.29, 24.3], [-10.81, 8.01, 23.81], [-13.62, 3.73, 23.16], [-10.83, 4.93, 22.55], [-13.59, 0.64, 21.66], [-14.12, 9.19, 21.29], [-10.13, 2.91, 20.87], [-12.54, 2.27, 20.13], [-13.4, 7.25, 19.69]], "largest_force_eV_per_A": 0.073}, "notes_on_the_results": {"warnings": ["NbAs₂ has few states at its Fermi level, which its faces, strain or doping can therefore move, and it's calculated without spin–orbit coupling."]}, "run_times": ["structure search with the learned potential PET-MAD and D3 (200 atoms): 253 s on 16 vCPUs (AMD EPYC).", "r²SCAN+rVV10 relaxation of a slab in our DFT code, 3 runs (80 to 200 atoms): 240 to 1,942 s each on 16 vCPUs (Intel Xeon).", "r²SCAN+rVV10 single point of a slab in our DFT code (200 atoms): 629 s on 60 vCPUs (Intel Xeon).", "r²SCAN+rVV10 single point of a slab in our DFT code, 2 runs (80 to 120 atoms): 197 to 471 s each on 16 vCPUs (Intel Xeon)."]}